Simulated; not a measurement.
{"material": "amorphous Hf₄₁Si₃₂Al₂₇ oxide", "nominal_atomic_percent": {"Al": 9.42, "Hf": 14.31, "O": 65.1, "Si": 11.17}, "how_its_cells_were_made": "The learned potential PET-MAD-S 1.6 cooled 6 melts of about 101 atoms (starting temperature 4200 to 4500 K) at 92 to 98 K/ps, with its pressure corrected to DFT's, to 45% of their starting temperature, and then to 300 K in a few ps. VASP, in r²SCAN+rVV10 without spin, then relaxed each glass's atoms and volume at 0 K. Springs kept the hot anions from pairing. So fast a quench leaves more disorder than a real glass has, and the composition may really crystallise or unmix.", "cells": 6, "density": {"method": "The volume that VASP's r²SCAN+rVV10 gave after the learned potential's quench.", "known_error": "It was 4% from the measured density (root mean square) in 45 oxide glasses and dense films.", "g_per_cm3": 5.42}, "thermal_conductivity": {"method": "Calculated by the harmonic theory of Allen and Feldman, in r²SCAN+rVV10 without spin, by our plane-wave PAW DFT code. That relaxed each cell's atoms again at its volume, to 0.003 eV/Å, and found its force constants by perturbation theory, at 500 eV and Γ. They were interpolated to 4×4×4 wavevectors, with the long-ranged forces of the Born charges. A mode's diffusivity sums its couplings to the others by the heat flux, and we gave that sum's delta function a Gaussian's standard deviation of 1.3 to 1.4 meV, which is four spacings of the lower half of the modes. The modes have Bose–Einstein statistics, and the structure is frozen at every temperature. Anharmonicity, the long free paths of sound waves, any electrons' heat and a film's interfaces are left out.", "known_error": "It usually reads low, and it failed its check on films. For about 55 bulk oxide glasses at room temperature, it gave a median 0.8 of the measured value, and 0.65 to 1.1 for eight in ten. About a quarter of those were measured as diffusivities, which we multiplied by our own heat capacities. For 19 oxide and nitride films the median was 0.8 too, but that range was 0.5 to 1.6, and it predicted the changes between one laboratory's films no better than assuming none. In–Zn and In–Ga–Zn oxides read 0.45 to 0.75, and no oxide of Hf or Zr could be checked. Other temperatures are nearly unchecked, and the cold values can be much lower still, as Si₃N₄'s was at 100 K.", "numerical_tests": "In tests on three to fourteen oxide cells each, other k-points, a higher cutoff or HSE06 moved the value at 300 K by under 2%. Twice the atoms moved Al₂O₃'s by 2%, and SiO₂'s by −1 ± 8%. VASP's force constants, with our own sum, agreed within 3% in two cells.", "cautions": ["Some of these results are doubtful; see the notes after them."], "at_300_k_w_per_m_k": 0.696, "its_standard_error_over_the_cells": 0.02, "by_cell_at_300_k_w_per_m_k": {"1": 0.753, "2": 0.67, "3": 0.649, "4": 0.711, "5": 0.737, "6": 0.656}, "thermal_diffusivity_at_300_k_mm2_per_s": 0.318, "by_temperature_w_per_m_k": {"100 K": 0.328, "150 K": 0.461, "200 K": 0.563, "250 K": 0.639, "300 K": 0.696, "400 K": 0.773, "500 K": 0.819, "600 K": 0.849}, "notes_on_the_results": {"cautions": ["In cell 1, some interpolated modes away from Γ are imaginary, and are left out."]}}, "minimum_thermal_conductivity": {"method": "Cahill and Pohl's formula, for comparison, with the speeds of sound from Voigt's averages of VASP's r²SCAN+rVV10 elastic constants. For those a learned potential proposed how the ions follow a strain.", "known_error": "For about 75 oxides and nitrides, the value at 300 K was a median 1.0 times the measured one, and 0.7 to 1.6 for eight in ten. Such cells' Young's moduli average about a fifth under the measured ones, so the speeds are probably a tenth low.", "longitudinal_and_transverse_speeds_km_per_s": [5.18, 2.83], "at_300_k_w_per_m_k": 0.97, "at_high_temperature_w_per_m_k": 1.1}, "thermodynamics": {"method": "Our harmonic sums over the same r²SCAN+rVV10 modes of our DFT code, at constant volume.", "known_error": "They weren't checked against measurements. They leave out anharmonicity, expansion, the glass transition and the configurational entropy.", "heat_capacity_j_per_g_k": {"100 K": 0.152, "150 K": 0.236, "200 K": 0.305, "250 K": 0.36, "300 K": 0.404, "400 K": 0.466, "500 K": 0.504, "600 K": 0.529}, "vibrational_entropy_at_300_k_j_per_k_and_mole_of_atoms": 16.6, "zero_point_energy_mev_per_atom": 85.4}, "vibrations": {"method": "Our sums over the same harmonic r²SCAN+rVV10 modes and Allen–Feldman diffusivities of our DFT code, with the cells pooled. A participation ratio is 1 where all atoms share a mode's energy equally.", "known_error": "They weren't checked against measurements. In four cells of various glasses, VASP's wavenumbers agreed within about 5 cm⁻¹ (root mean square). So small a cell describes the lowest band poorly, and overstates a localised mode's participation ratio.", "columns": ["per cent of the modes", "their mean diffusivity in mm²/s", "per cent of the conductivity at 300 K", "their mean participation ratio at Γ", "per cent of the infrared intensity at Γ, by the Born charges of every cell"], "by_wavenumber_per_cm": {"0 to 100": [7.2, 0.572, 19.1, 0.17, 0.5], "100 to 200": [14.8, 0.358, 23.7, 0.32, 2.7], "200 to 300": [13.9, 0.31, 17.9, 0.41, 5.5], "300 to 400": [13.1, 0.294, 14.4, 0.4, 10.4], "400 to 500": [11.6, 0.253, 9.5, 0.36, 11.7], "500 to 600": [10.6, 0.24, 6.9, 0.31, 13.1], "600 to 700": [6.9, 0.232, 3.6, 0.24, 10.9], "700 to 800": [6.1, 0.201, 2.2, 0.17, 11.3], "800 to 900": [5.1, 0.163, 1.1, 0.14, 9.8], "900 to 1000": [4.8, 0.152, 0.8, 0.11, 10.0], "1000 to 1100": [4.2, 0.198, 0.7, 0.09, 9.8], "1100 to 1200": [1.4, 0.177, 0.2, 0.05, 4.0], "1200 to 1300": [0.1, 0.077, 0.0, 0.02, 0.4]}}, "dielectric_response": {"method": "Perturbation theory in r²SCAN+rVV10 by our DFT code, on a shifted 2×2×2 mesh, with the ions' part from the harmonic modes at Γ. One soft mode can dominate that part in a cell, so these are medians over every cell.", "known_error": "These weren't themselves checked against measurements. In 356 oxide cells both constants were a median 2% above those of a method in VASP, whose static constant erred by about 25% against measured oxides. That one was 1.6 to 1.8 times too high for five of nine films with much La or Zr, and only 0.4 to 0.6 of the four highest measured constants, those of Nb₂O₅, SrTa₂O₆, LaLuO₃ and a bismuth borate.", "electronic_dielectric_constant": 3.12, "static_dielectric_constant": 9.55, "mean_born_charges_e": {"Al": 2.91, "Hf": 4.61, "O": -2.01, "Si": 3.41}}, "run_times": ["r²SCAN+rVV10 relaxation, perturbation theory with a field and Allen–Feldman sums in our DFT code, 6 runs (98 to 103 atoms): 571 to 658 s each on 16 vCPUs (AMD EPYC)."]}